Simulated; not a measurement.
{"formula": "CsKSb2O4", "space_group": "C2", "property": "orbital make-up of the electronic states", "method": {"name": "r²SCAN, with Löwdin's projections of the states", "program": "our DFT code", "known_error": "In our tests on 61 crystals, our DFT code and VASP agreed within 0.05 eV on a centre and 1 point on a share nine times in ten, but another choice of orbitals often changes a share by 10 to 60% of itself, and typically moves a centre by 0.1 eV, or by 0.3 for an early metal's d and 0.7 for a metal's p."}, "notes": ["Our DFT code projects the states on free atoms' orbitals, made orthogonal by Löwdin's method, and our own script averages over energy, so counts and shares are approximate.", "A shell's centre is the mean energy of the middle 80% of its filled states, over all its element's atoms, and its marks are the means around their 10% and 90% points. Its count includes its share of the bonds, so a formally empty shell has one too.", "What a shell has below the lowest energy that is counted, as in the 2s bands of N, O and F, is left out, so its count can be short.", "Energies are from the valence-band top, and states are counted down to −12 eV, or −17 for Cs 5p, K 3p and Sb 5s. A shell may have gaps between its marks, so its centre is a mean and needn't be a level. Weight in a distant band can pull a mark far out, and the centre too.", "The shares of the highest filled and the lowest empty state are means over any states that are degenerate with them. Those within 0.3 eV can differ, since a flatter band nearby can outweigh that state.", "The rest of the states lies in shells that aren't named, such as most elements' outer s, or in no orbital, as between the atoms. Most metals' empty p shells aren't projected on, so their neighbours' counts and shares take in part of that weight.", "The empty d shell of Cs isn't projected on, so the other atoms' shares take in part of that weight.", "These states are calculated without spin–orbit coupling, which would split Cs 5p and Sb 5p.", "The remaining notes are on the crystal's structure and ground state.", "The gap in r²SCAN is typically 20 to 30% too narrow, by our tests."], "structure": {"cell": {"a": 7.865, "b": 9.996, "c": 5.554, "beta": 123.77}, "sites": [["Cs", "2a", 0, 0, 0], ["K", "2b", 0, 0.7253, 0.5], ["Sb", "2a", 0, 0.4193, 0], ["Sb", "2b", 0, 0.2563, 0.5], ["O", "4c", 0.1818, 0.3757, 0.4586], ["O", "4c", 0.1817, 0.2971, 0.9632]], "relaxed_in": "r²SCAN", "starting_structure": "a calculated one from the Open Quantum Materials Database"}, "values": {"filled_shells": {"Cs 5p": {"electrons_per_atom": 5.9, "centre_eV": -7.74, "lower_mark_eV": -8.0, "upper_mark_eV": -6.8}, "K 3p": {"electrons_per_atom": 6.0, "centre_eV": -13.27, "lower_mark_eV": -13.3, "upper_mark_eV": -13.2}, "Sb 5s": {"electrons_per_atom": 1.4, "centre_eV": -6.66, "lower_mark_eV": -9.1, "upper_mark_eV": -0.7}, "Sb 5p": {"electrons_per_atom": 1.7, "centre_eV": -3.28, "lower_mark_eV": -5.3, "upper_mark_eV": -0.5}, "O 2p": {"electrons_per_atom": 5.1, "centre_eV": -2.73, "lower_mark_eV": -5.9, "upper_mark_eV": -1.2}}, "shares_within_0.3_eV_of_the_valence_band_top_percent": {"O 2p": 55, "Sb 5p": 23, "Sb 5s": 15, "the rest": 6}, "shares_within_0.3_eV_of_the_conduction_band_bottom_percent": {"Sb 5p": 55, "O 2p": 9, "Sb 5s": 2, "the rest": 33}, "shares_of_the_highest_filled_state_percent": {"O 2p": 56, "Sb 5p": 21, "Sb 5s": 17, "the rest": 6}, "shares_of_the_lowest_empty_state_percent": {"Sb 5p": 55, "O 2p": 7, "Sb 5s": 1, "the rest": 37}}, "ground_state": {"method": "r²SCAN", "program": "our DFT code", "energy_above_hull_meV_per_atom": 21, "magnetic_order": "none"}, "notes_on_the_results": {"notes": ["The highest energy at which Cs 5p holds most of the states is −7.51 eV, with no empty range between that and the next filled states. The highest energy at which K 3p holds most of the states is −13.11 eV, and the next band begins 3.80 eV above that."]}, "run_times": {"this_property": ["Our DFT code, r²SCAN single point with density of states (8 atoms, 150 k-points, 1,200-point k-mesh for the density of states): 56 s on 16 vCPUs (Intel Xeon)."]}}